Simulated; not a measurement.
{"formula": "CaTiN2", "space_group": "Pmmn", "property": "dielectric response", "method": {"name": "r²SCAN perturbation theory, at 0 K", "program": "dft", "known_error": "In our tests against measurements, in r²SCAN, electronic permittivities over 5, in transition metals' compounds, were typically 16% too high (12 crystals), and static ones from 20 to 40 were 16% off (20, mostly measured at room temperature)."}, "notes": ["In our tests on crystals that have gaps under 1.5 eV and no Pb or Bi, the electronic permittivity was up to 40% off.", "The indices and the reflectance, at normal incidence, hold well below the gap and above the vibrations, and the polarisability is by Clausius and Mossotti's relation. A single permittivity is a mean over directions, and the single index and the reflectance follow from the mean electronic permittivity. The principal indices are listed lowest first, and the birefringence is their spread.", "Tensors have x along a and y in the plane of a and b, and a Born tensor is that of the atom at its site's listed position, with a row for each direction of the field. An element's sites are numbered in the structure's order.", "The listed frequencies are harmonic, at Γ and transverse, with each degenerate set given once. Stability away from Γ wasn't calculated."], "caution": "Some of these results are doubtful; see the notes after them.", "structure": {"origin_choice": 2, "cell": {"a": 3.633, "b": 3.905, "c": 7.53}, "sites": [["Ca", "2a", 0.25, 0.25, 0.1503], ["Ti", "2a", 0.25, 0.25, 0.5926], ["N", "2a", 0.25, 0.25, 0.8362], ["N", "2b", 0.25, 0.75, 0.5248]], "relaxed_in": "r²SCAN", "starting_structure": "a measured one from the Crystallography Open Database"}, "values": {"static_permittivity": 29.1, "electronic_permittivity": 7.52, "ionic_permittivity": 21.6, "refractive_index": 2.74, "principal_refractive_indices": [2.642, 2.736, 2.845], "birefringence": 0.203, "reflectance_below_the_gap": 0.217, "electronic_polarisability_Å3_per_formula_unit": 8.73, "static_permittivity_tensor": [[35.3, 0, 0], [0, 34.7, 0], [0, 0, 17.4]], "electronic_permittivity_tensor": [[7.49, 0, 0], [0, 8.09, 0], [0, 0, 6.98]], "born_charges_e": [{"site": "Ca", "mean": 2.54, "tensor": [[2.3, 0, 0], [0, 2.33, 0], [0, 0, 2.99]]}, {"site": "Ti", "mean": 4.38, "tensor": [[4.53, 0, 0], [0, 5.15, 0], [0, 0, 3.47]]}, {"site": "N1", "mean": -2.99, "tensor": [[-1.98, 0, 0], [0, -2.25, 0], [0, 0, -4.76]]}, {"site": "N2", "mean": -3.93, "tensor": [[-4.85, 0, 0], [0, -5.23, 0], [0, 0, -1.7]]}], "infrared_active_frequencies_cm-1": [121, 142, 206, 222, 286, 456, 490, 577, 707], "permittivity_that_each_adds": [5.93, 4.78, 0.05, 2.24, 0.99, 3.29, 3.1, 0.15, 1.09], "other_optical_frequencies_cm-1": [146, 161, 210, 250, 256, 332, 346, 359, 364, 676, 703, 844], "highest_polar_longitudinal_frequency_cm-1": 875}, "ground_state": {"method": "r²SCAN", "program": "dft", "energy_above_hull_meV_per_atom": 0, "magnetic_order": "none"}, "notes_on_the_results": {"notes": ["The k-mesh may be coarse for the vibrations. It wasn't refined further, since a small error in their forces would change the static permittivity by under 4%.", "The least direct gap is only 1.09 eV in r²SCAN, whose gaps are usually too narrow, so the electronic permittivity and the figures that follow from it may be too large. In our tests r²SCAN's ε∞ was 7% above measurement in GaAs, but 29% in Cu₂O, whose band edge has d states.", "Of the 21.6 that the ions add to the mean permittivity, 5.93 comes from the vibration at 121 cm⁻¹ (kinetic energy 64% Ca, 21% Ti and 15% N), 4.78 from that at 142 cm⁻¹ (65% Ca, 18% N and 17% Ti) and 3.29 from that at 456 cm⁻¹ (64% N and 35% Ti). The polar vibrations' mean frequency, weighted by what each adds and taken over inverse squares, is 172 cm⁻¹.", "The lowest optical vibration's kinetic energy is 64% Ca, 21% Ti and 15% N, and the highest one's 81% N and 19% Ti.", "The structure's symmetry forbids piezoelectricity.", "The remaining notes are on the crystal's structure and ground state.", "At its size, the gap in r²SCAN is typically 20 to 40% too narrow, by our tests, and can be under half the real one."]}, "run_times": {"this_property": ["r²SCAN DFPT Γ-point phonons, permittivity and Born charges with their ground state (8 atoms, 216 k-points, 1,000-point k-mesh for the density and further k-points of its own for the field's response): 55 s on 16 vCPUs (AMD EPYC)."]}}